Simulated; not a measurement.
{"formula": "CeFe4P12", "space_group": "Im-3", "property": "band gap", "method": {"name": "HSE06, without phonons or spin–orbit coupling, but for the values that name the coupling", "program": "dft", "known_error": "In our three tests on gaps that end in an empty f level, HSE06 without spin–orbit coupling lay 0 to 1.1 eV above the measured optical gap."}, "notes": ["If this gap lies between the filled and the empty d levels of Fe, HSE06 may overstate it, since in pyrite it sets such levels over 1 eV farther apart than GW does (Zhang and Jiang, 2021, Front. Chem. 9, 747972).", "The remaining notes are on the crystal's structure and ground state.", "r²SCAN leaves the 4f electron of trivalent Ce at the Fermi level, which can make an insulator a metal. A partly filled 4f shell has several states in r²SCAN, and a calculation can end in one that is up to 0.1 eV per atom above the lowest."], "values": {"band_gap_eV": 1.16, "gap_type": "indirect", "valence_top_at": "Γ", "conduction_bottom_at": "H", "least_direct_gap_eV": 1.51, "least_direct_gap_at": "Γ", "band_gap_with_spin_orbit_eV": 1.1}, "measured": ["The measured band gap is about 0.13 eV, at an unstated temperature, from the activation of conduction, on a single crystal, taken here to be of the form with space group Im-3 (quoted by Matsunami et al., arXiv:cond-mat/0601114, 2006).", "A measured gap includes the effects of vibrations and of spin–orbit coupling, which usually narrow it, and an optical one is lower again by the exciton's binding. Where the gap is indirect, a value that isn't said to be direct or indirect may be the lowest direct gap.", "Measured: band gap 0.1 eV (filled skutterudite, NMR).", "Measured: band gap 0.13 eV (filled skutterudite, single crystal, fit to activated behaviour).", "Measured: optical gap 0.23 eV (filled skutterudite, optical)."], "structure": {"cell": {"a": 7.761}, "sites": [["Ce", "2a", 0, 0, 0], ["Fe", "8c", 0.25, 0.25, 0.25], ["P", "24g", 0, 0.151, 0.3513]], "relaxed_in": "r²SCAN", "starting_structure": "a calculated one from the Materials Project"}, "ground_state": {"method": "r²SCAN", "program": "dft", "energy_above_hull_meV_per_atom": 0, "band_gap_eV": 0.55, "magnetic_order": "none"}, "notes_on_the_results": {"notes": ["The gap with spin–orbit coupling is HSE06's, less the 0.06 eV that the coupling takes from the gap in r²SCAN on this structure."]}, "run_times": {"this_property": ["HSE06 single point with band energies (17 atoms, 4×4×4 k-mesh, bands at 1 k-point): 54 s on 16 vCPUs (AMD EPYC).", "r²SCAN+SOC single point with band energies (17 atoms, 4×4×4 k-mesh, with a search for the band edges over many further k-points): 2.0 min on 16 vCPUs (AMD EPYC).", "Together these used 47 vCPU-minutes.", "Of these, the runs added for a study of the band edges with spin–orbit coupling (methods run: r²SCAN+SOC) used 33 vCPU-minutes.", "A calculation may also rest on runs that weren't added for it."]}}